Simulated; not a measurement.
{"formula": "MnGaGe", "space_group": "P4/nmm", "property": "surface energy and work function", "of": {"face": "(1 0 0)", "termination": "MnGaGe, with MnGaGe at 2.03 Å beneath it as cut"}, "method": {"name": "r²SCAN on a slab", "program": "dft", "known_error": "In our r²SCAN tests on four faces of Fe and Ni, work functions were 0.25 to 1.0 eV too low, and Fe's mean surface energy matched measurement; other magnets' are untested."}, "notes": ["The slab was started in the crystal's magnetic order, and no other was tried at the face.", "The surface stress is rough: in our test on one face of a metal, it went from 0.8 to 1.9 N/m with the mesh and the thickness.", "The moments are sizes, for each element's outermost atoms, however deep those lie. Each is within a sphere whose radius is about 0.4 of its atom's shortest bond, so a change in that bond at the face changes the value by that alone.", "The cut breaks 16.7 Ga–Ge (2.87 Å), 8.4 Mn–Ga (2.69 Å), 8.4 Mn–Ge (2.61 Å) and 8.4 Mn–Mn (2.87 Å) bonds per nm², for the two new faces together.", "The slab is bare and stoichiometric. A learned potential (PET-OMat) chose its cut and starting positions, from which r²SCAN relaxed it. A reconstruction may have been missed, and no other thickness was tried.", "The remaining notes are on the crystal's structure and ground state.", "r²SCAN can give a metal moments that are too large, or that the real one lacks, and can choose the wrong order.", "r²SCAN's large moments on Mn made several metals' volumes over 5% too large in our tests."], "values": {"surface_energy_J_per_m2": 1.04, "work_function_eV": 4.21, "tensile_surface_stress_averaged_over_directions_N_per_m": 1.0, "outer_atoms_move_out_from_slab_middle_A": {"Mn": 0.07, "Ga": -0.09, "Ge": -0.02}, "moment_within_spheres_of_topmost_atoms_μB": {"Mn": 3.76}, "their_moment_within_spheres_in_the_crystal_μB": {"Mn": 3.42}}, "structure": {"origin_choice": 2, "cell": {"a": 4.055, "c": 5.904}, "sites": [["Mn", "2a", 0.75, 0.25, 0], ["Ga", "2c", 0.25, 0.25, 0.2995], ["Ge", "2c", 0.25, 0.25, 0.7227]], "relaxed_in": "r²SCAN", "starting_structure": "a calculated one from the Materials Project", "slab": {"atoms": 18, "thickness_A": 12.2, "surface_cell": {"a": 4.05, "b": 5.9, "gamma": 90.0}}}, "ground_state": {"method": "r²SCAN", "program": "dft", "energy_above_hull_meV_per_atom": 41, "magnetic_order": "antiferromagnetic"}, "run_times": {"this_property": ["The learned potential PET-OMat, first guess at the structure, which DFT may not use (6 atoms): 10 s on 4 vCPUs (AMD EPYC).", "The learned potential PET-OMat, screening and relaxations of candidate slabs, 3 runs (at most 96 atoms): from 25 s (1 face) to 2.5 min (13 faces) on 16 vCPUs, summing to 3.6 min.", "r²SCAN relaxation in a fixed cell, 3 runs (spin-polarised, cell with vacuum): from 95 s (12 atoms, 81 k-points, 5 steps) to 6.4 min (30 atoms, 49 k-points, 4 steps) on 16 vCPUs, summing to 11 min.", "r²SCAN single point, 6 runs (spin-polarised): from 23 s (6 atoms, 2,156 k-points) to 4.2 min (18 atoms, 140 k-points, cell with vacuum) on 16 vCPUs (AMD EPYC), summing to 11 min.", "Together these used 6.9 vCPU-hours.", "These runs were for 3 cuts of its faces together."]}}